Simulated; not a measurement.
{"formula": "LaHfGa", "space_group": "P4/nmm", "property": "magnetic ground state among collinear orders", "method": {"name": "r²SCAN", "program": "dft", "known_error": "On metals with no moment on V to Ni or in an f shell in our tests, it told rightly whether a magnet has a net moment or is an antiferromagnet in 4 of 7, gave moments to 7 of 18 that have no magnetic order, and made weak magnets' moments several times too large. Its competing phases and elements may have used any of our builds. Put on one zero, their energies agreed within 0.13 meV per atom in nine of ten, but about one magnetic run in fifty ended in another state."}, "notes": ["The moments are spins alone, and a site's is that within a sphere whose radius is about 0.4 of its atom's shortest bond.", "The values with spin–orbit coupling rest on a further run, with no atom moved and the spins started along c. All the others leave it out.", "r²SCAN can give a metal moments that are too large, or that the real one lacks, and can choose the wrong order."], "caution": "Some of these results are doubtful; see the notes after them.", "values": {"magnetic_order": "antiferromagnetic", "kind_of_order_is_decided_in_this_method": true, "net_moment_μB_per_formula_unit": 0.0, "site_moments_μB": {"La": [0.18, -0.18]}, "with_spin_orbit": {"sizes_of_spin_moments_μB": {"La": 0.18}}, "without_it_on_the_same_k_points": {"sizes_of_spin_moments_μB": {"La": 0.18}}, "list_of_orders": [{"order": "the ground state's order (spins opposed in all of the La–La pairs at 6.42 Å)", "energy_meV_per_magnetic_atom": -8.7}, {"order": "parallel spins", "energy_meV_per_magnetic_atom": 0}, {"order": "no moments", "energy_meV_per_magnetic_atom": 25}]}, "structure": {"origin_choice": 2, "cell": {"a": 4.415, "c": 8.018}, "sites": [["La", "2c", 0.25, 0.25, 0.3497], ["Hf", "2a", 0.75, 0.25, 0], ["Ga", "2c", 0.25, 0.25, 0.7748]], "relaxed_in": "r²SCAN", "starting_structure": "a calculated one from the Alexandria database"}, "ground_state": {"method": "r²SCAN", "program": "dft", "energy_above_hull_meV_per_atom": 82}, "notes_on_the_results": {"notes": ["By their coarse meshes of k-points, the list's energies can be several meV off.", "Spins are parallel out to 6.24 Å, and opposed in all of the La–La pairs at 6.42 Å and in none at 7.38 Å. The spins form (001) layers 2.4 to 5.6 Å apart, two up and two down.", "This is the lowest state found from seven collinear starts. The list's distances and energies, per La, are from rougher runs with fewer k-points, on the structure relaxed from parallel spins. With the full k-points, and relaxed only where that promised a gain, this state lies 6.9 meV per La below parallel spins. Relaxing this order promised next to no gain, so its structure is the one to which the parallel start relaxed."]}}